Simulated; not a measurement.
{"formula": "Nb2Ni3Ga", "space_group": "P6_3/mmc", "property": "magnetic ground state among collinear orders", "method": {"name": "r²SCAN", "program": "dft", "known_error": "On metals of V to Ni other than oxides and halides in our tests, it told rightly whether a magnet has a net moment or is an antiferromagnet in 82 of 96, made strong magnets' net moments 14% too large on average, and gave moments to 13 of 22 that have no magnetic order. Its competing phases and elements may have used any of our builds. Put on one zero, their energies agreed within 0.13 meV per atom in nine of ten, but about one magnetic run in fifty ended in another state."}, "notes": ["The moments are spins alone, and a site's is that within a sphere whose radius is about 0.4 of its atom's shortest bond.", "The polarisation is averaged over about 0.1 eV.", "Moments that are too large can reverse the polarisation's sign, as they do in iron.", "In our tests r²SCAN made most magnetic metals' net moments too large, a few by over half. A weak moment can be several times too large, and even a large one may not be real."], "caution": "Some of these results are doubtful; see the notes after them.", "values": {"magnetic_order": "ferromagnetic", "kind_of_order_is_decided_in_this_method": true, "net_moment_μB_per_formula_unit": 2.61, "magnetisation_T": 0.38, "site_moments_μB": {"Nb": 0.55, "Ni": 0.44}, "spin_polarisation_at_fermi_level_percent": 42, "list_of_orders": [{"order": "parallel spins", "energy_meV_per_magnetic_atom": 0}, {"order": "spins opposed in all of the Nb–Ni pairs at 2.80 Å and all of the Nb–Nb pairs at 2.99 Å (0.4 μB on Nb and 0.2 μB on Ni)", "energy_meV_per_magnetic_atom": 14.5}, {"order": "spins opposed in none of the Nb–Ni pairs at 2.80 Å and 1/3 of the Nb–Nb pairs at 2.99 Å (0.4 μB on Nb and 0.2 μB on only 1/3 of the Ni)", "energy_meV_per_magnetic_atom": 14.8}]}, "structure": {"cell": {"a": 4.881, "c": 7.752}, "sites": [["Nb", "4f", "1/3", "2/3", 0.0645], ["Ni", "6h", 0.8291, 0.6582, 0.25], ["Ga", "2a", 0, 0, 0]], "relaxed_in": "r²SCAN", "starting_structure": "a calculated one from the Materials Project"}, "ground_state": {"method": "r²SCAN", "program": "dft", "energy_above_hull_meV_per_atom": 23}, "notes_on_the_results": {"notes": ["By their coarse meshes of k-points, the list's energies can be several meV off.", "This is the lowest state found from 11 collinear starts. The list's distances and energies, per Nb or Ni atom, are from rougher runs with fewer k-points, on the structure relaxed from parallel spins. With the two compared states relaxed and with the full k-points, the best other state lies 14.4 meV per Nb or Ni atom higher. The list leaves out further states, from +16.3 up."]}}